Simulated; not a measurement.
{"formula": "SrVHO2", "space_group": "P4/mmm", "property": "magnetic ordering temperature, exchange couplings and magnons", "method": {"name": "r²SCAN fit to collinear orders' energies, with a classical Monte Carlo", "program": "The DFT code and UppASD 6.0.2", "known_error": "On insulators in our tests, it came within a quarter of the measured ordering temperature for 8 of 17, and was mostly too high."}, "notes": ["The couplings are from the energies of collinear orders, with the relaxed crystal held. 18 runs were made, in cells of up to 20 atoms. The k-meshes have 80 to 192 points.", "The magnons are from linear spin-wave theory without anisotropy.", "The Curie–Weiss temperature is much rougher than an ordering temperature, and can have the wrong sign where couplings compete.", "A coupling's neighbours are the number of such pairs that an atom of its first site has, on average.", "With the same couplings, quantum spins S would have mean-field and Curie–Weiss temperatures (S + 1)/S times as large as these classical ones.", "The remaining notes are on the crystal's structure and ground state.", "r²SCAN can choose the wrong magnetic order, or give one to a crystal that really has none."], "caution": "Some of these results are doubtful; see the notes after them.", "values": {"neel_temperature_K": 428, "mean_field_temperature_K": 646, "curie_weiss_temperature_K": -551, "model_keeps_the_order": true, "magnon_bandwidth_meV": 179, "fastest_magnon_speed_km_per_s": 67, "slowest_magnon_speed_km_per_s": 26, "mean_spins_with_what_they_induce_μB": {"V": 2.0}, "chief_couplings": [{"pair": "V–V", "distance_Å": 3.66, "neighbours": 2, "spins": "opposed", "J_meV": -6.8}, {"pair": "V–V", "distance_Å": 3.93, "neighbours": 4, "spins": "opposed", "J_meV": -35.2}, {"pair": "V–V", "distance_Å": 5.56, "neighbours": 4, "spins": "parallel", "J_meV": 3.1}]}, "measured": ["Measured: Néel temperature 378 K."], "structure": {"cell": {"a": 3.929, "c": 3.661}, "sites": [["Sr", "1a", 0, 0, 0], ["V", "1d", 0.5, 0.5, 0.5], ["O", "2e", 0, 0.5, 0.5], ["H", "1c", 0.5, 0.5, 0]], "relaxed_in": "r²SCAN", "starting_structure": "a calculated one from the Open Quantum Materials Database"}, "ground_state": {"method": "r²SCAN", "program": "dft", "energy_above_hull_meV_per_atom": 0, "magnetic_order": "antiferromagnetic"}, "notes_on_the_results": {"notes": ["They are fitted to E = −Σ J e·e over pairs of unit vectors, so a positive J favours parallel spins. There are 6 couplings, out to 7.3 Å, which take in those of longer bonds. Of the couplings, 3 are too small to tell from none, and taken as none. The fit misses the energies by 2.2 meV per spin, where those energies span 160 meV per spin. So large a misfit could hide weak couplings that matter, so the results are rough.", "All of one atom's couplings add up to: V +167 meV. In such a sum each counts as positive where it favours this order. In the model, parallel spins lie 155 meV per spin above this order, with the structure held.", "In the model this order is stable against every small turn, so no spiral, canting or other order lies lower.", "The remaining notes are on the crystal's structure and ground state.", "Without a U, the gap in r²SCAN of a compound with moments on an open d shell can be several times too narrow."]}, "run_times": {"this_property": ["r²SCAN single point, 18 runs (spin-polarised): from 7 s (10 atoms, 192 k-points) to 25 s (20 atoms, 80 k-points) on 4 vCPUs (AMD EPYC), summing to 4.5 min.", "UppASD, classical Heisenberg Monte Carlo temperature scan with the model's ground state and spin waves (2 spins and 10 couplings per cell, supercells of some thousands of spins): 18 s on 16 vCPUs (Intel Xeon).", "Together these used 23 vCPU-minutes."]}}